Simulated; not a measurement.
{"material": "amorphous InGaZnO₄", "defect": "Mn in place of Ga", "method": "These results are calculated by density functional theory, in the hybrid HSE06 unless a key names another functional. The film is modelled by 6 periodic cells, with no surface, which were chosen from 8 for a low energy and a wide gap. First the learned potential PET-MAD-S 1.6 quenched them from the melt at about 60 K/ps, with springs to keep hot anions from pairing. r²SCAN then aged each by keeping whichever of over 100 local disturbances lowered it, and r²SCAN+rVV10 relaxed it to zero stress. Plain r²SCAN then relaxed its atoms once more. Each site is a random Ga atom of a cell. The film only relaxes about the defect, and isn't melted or annealed with it, so an impurity that was there during growth may be bonded otherwise. Our plane-wave PAW DFT code relaxed each charge at fixed volume and spin, first in r²SCAN (500 eV) from distorted starts and from the neighbouring charges' structures, and then in HSE06 (450 eV) from the best of those, at the k-point (¼, ¼, ¼), with Γ too for the band edges. Spin–orbit coupling and zero-point motion are left out. Charged cells have Kumagai and Oba's correction, and vertical levels that of Gake et al., both in our own code, with the film's dielectric constants from perturbation theory in r²SCAN, at Γ in one to three of its cells.", "known_error": "In our tests, mostly on vacancies, H and main-group guests in oxides and nitrides, a site's thermodynamic level in HSE06 moved by 0.05 eV in VASP at the same structures (root mean square), by 0.2 in a cell four times as large, and by 0.2 with 60% more starts, which moved a mean of six sites by 0.1. Most hardly moved, and a few by 1 eV or more. Those starts moved HSE06's vertical levels by 0.4 eV, and formation energies in both HSE06 and r²SCAN by 0.2, apart from two sites in Si₃N₄. Where we compared them, HSE06's gaps of such cells lay from about 1.5 eV under measured ones (SiO₂ and AlN) to about 1 over (Nb₂O₅), so whether a level near an edge is in a real film's gap isn't settled.", "check_against_measurements": "In HSE06, eleven vertical levels in amorphous oxides were 0.9 eV from measured absorption, photoemission and detrapping energies (root mean square), which misses our bar of 0.6, though an absorption also has the attraction that these leave out. The error in a change was 1.2 eV, against 2.1 for predicting none. HSE06's thermodynamic levels in two silicate glasses failed against redox potentials in melts: under 80% of pairs were in order, and changes were worse than predicting none. A melt compensates each charge and these cells don't, and the errors follow the defect's charge, by about 1 eV for each unit.", "definitions": "A level is the Fermi level at which two relaxed charges are equal in energy, whatever barrier lies between them. A vertical level keeps the atoms of its first charge, and has no attraction between electron and hole. Each method's edges are its own highest filled and lowest empty levels of the same cell with nothing added. They can be tail states, and they and the film's own traps can lie on the miscoordinated atoms that a fast quench leaves. U is the level at which a charge gains an electron less that at which it loses one. It is given only at sites where every carrier is on or beside the defect, and the spin on the Mn changes in both steps with no bond between anions made or broken, so its mean needn't be the difference of the mean levels. A carrier counts as spread if under about half of it lies in a sphere of 15 atoms' volume. So small a cell can't hold a shallow, hydrogen-like state. A state with no unpaired electron is spin-restricted. Each method has its own state of each charge, which is the lowest that it found, except that one with a spread carrier has to be 0.7 eV lower to count, and one with a carrier trapped elsewhere 0.5 eV. Charges that weren't tried can be lower, as the film itself can trap further carriers. A bond is any contact within 0.45 Å of the covalent radii's sum that no third atom bridges at over 80°. Formation energies have the Fermi level at the method's own valence edge, and exchange atoms with δ-Mn and α-Ga. They leave out what the glass itself gained, where undoing the defect shows a gain. If the Mn held all the change, its formal valence would be the charge plus 3. An atom's spin or share is that in its Voronoi cell.", "charges_tried": ["+2", "+1", "0", "−1"], "site": "5 of 6", "place_angstrom": [1.79, 3.6, 10.09], "bonds_of_the_Ga_that_was_there_in_r2scan": "O at 1.81, O at 1.83, O at 1.87, O at 1.91 Å", "the_host_cells_atoms_by_number_of_bonds_in_r2scan": {"Ga": {"4": 8, "5": 6, "6": 1}, "In": {"5": 9, "6": 6}, "O": {"3": 26, "4": 33, "5": 1}, "Zn": {"4": 9, "5": 6}}, "structure_before_relaxing_made_from_the_r2scan_host": {"lattice_angstrom": [[10.6, -0.059, 0.395], [-0.066, 11.175, 0.141], [0.393, 0.138, 10.858]], "positions_angstrom": {"Ga1": [1.38, 1.58, 4.5], "Ga2": [7.53, 7.0, 7.79], "Ga3": [9.62, 3.79, 11.62], "Ga4": [6.83, 8.03, 1.94], "Ga5": [9.24, 5.79, 5.77], "Ga6": [7.7, 9.01, 9.91], "Ga7": [8.9, 9.95, 2.84], "Ga8": [10.63, 9.94, 10.48], "Ga9": [6.16, 10.02, 4.34], "Ga10": [10.18, 0.3, 7.82], "Ga11": [4.55, 5.73, 8.02], "Ga12": [0.6, 0.94, 1.08], "Ga13": [3.79, 7.86, 2.95], "Ga14": [2.96, 10.73, 3.1], "In15": [4.74, 8.88, 8.29], "In16": [4.04, 1.18, 6.01], "In17": [5.61, 6.95, 5.17], "In18": [6.97, 5.19, 2.85], "In19": [2.23, 6.42, 6.03], "In20": [8.05, 1.34, 9.71], "In21": [6.56, 4.03, 5.97], "In22": [4.73, 2.64, 8.94], "In23": [10.04, 5.07, 8.82], "In24": [2.7, 0.05, 8.93], "In25": [8.59, 1.82, 3.44], "In26": [10.65, 8.45, 7.77], "In27": [0.81, 7.82, 3.64], "In28": [9.82, 7.12, 0.9], "In29": [0.23, 4.5, 3.02], "O30": [0.6, 2.84, 11.37], "O31": [8.21, 6.08, 9.19], "O32": [2.21, 4.14, 2.46], "O33": [0.51, 6.43, 2.05], "O34": [2.48, 11.25, 4.87], "O35": [0.88, 3.6, 8.49], "O36": [1.32, 8.24, 10.39], "O37": [10.33, 5.34, 10.89], "O38": [8.12, 6.76, 2.06], "O39": [5.58, 7.15, 3.04], "O40": [2.74, 2.77, 5.14], "O41": [0.54, 1.57, 6.31], "O42": [2.83, 6.67, 3.99], "O43": [5.39, 4.55, 9.18], "O44": [3.86, 10.44, 7.25], "O45": [8.47, 1.33, 7.61], "O46": [1.84, 1.09, 2.49], "O47": [6.68, 8.7, 5.5], "O48": [3.15, 2.37, 10.46], "O49": [8.86, 3.96, 2.55], "O50": [7.97, 11.05, 4.67], "O51": [1.2, -0.35, -0.07], "O52": [6.78, 8.56, 8.34], "O53": [3.13, 1.77, 7.86], "O54": [9.65, 8.81, 4.06], "O55": [5.58, 0.54, 4.77], "O56": [8.51, 3.34, 10.25], "O57": [6.19, 5.92, 7.02], "O58": [2.16, 9.14, 2.52], "O59": [5.65, 2.38, 6.96], "O60": [4.06, 10.01, 10.06], "O61": [4.07, 7.58, 6.56], "O62": [4.29, 9.35, 4.07], "O63": [10.51, 2.56, 4.36], "O64": [3.48, 7.29, 1.2], "O65": [7.12, 10.67, 10.28], "O66": [7.86, 2.65, 5.19], "O67": [10.95, 5.73, 5.14], "O68": [5.98, 4.92, 0.96], "O69": [9.68, 0.44, 2.34], "O70": [9.35, 9.18, 1.2], "O71": [4.34, 11.2, 1.99], "O72": [1.4, 8.38, 5.66], "O73": [4.21, 7.08, 9.25], "O74": [0.95, 6.62, 7.83], "O75": [9.0, 7.33, 6.73], "O76": [7.11, 1.85, 1.99], "O77": [5.32, 4.84, 4.45], "O78": [6.61, 8.07, 11.09], "O79": [1.01, 10.21, 8.31], "O80": [9.51, 10.02, 7.08], "O81": [9.87, 11.61, 9.85], "O82": [7.02, 9.69, 2.68], "O83": [9.47, 8.56, 9.65], "O84": [2.6, 5.19, 10.42], "O85": [4.55, 2.83, 2.53], "O86": [6.02, 1.85, 10.33], "O87": [9.13, 4.42, 7.02], "O88": [7.72, 5.6, 4.8], "O89": [3.25, 4.88, 7.04], "Zn90": [2.38, 8.95, 0.52], "Zn91": [7.26, 0.97, 6.08], "Zn92": [7.14, 4.77, 10.0], "Zn93": [3.66, 4.05, 3.83], "Zn94": [3.07, 9.4, 5.75], "Zn95": [8.57, 9.28, 5.63], "Zn96": [1.99, 3.18, 6.99], "Zn97": [5.28, 6.62, 10.97], "Zn98": [5.12, -0.26, 0.12], "Zn99": [5.55, 1.21, 2.92], "Zn100": [2.28, 5.76, 1.36], "Zn101": [5.82, 2.95, 1.01], "Zn102": [2.97, 2.49, 1.53], "Zn103": [9.54, 2.65, 6.36], "Zn104": [2.14, 6.77, 9.43], "Mn105": [1.79, 3.6, 10.09]}}, "gap_in_hse06_ev": 2.5, "gap_in_r2scan_ev": 1.34, "levels": [{"charges": "+2/+1", "above_valence_edge_in_hse06_ev": 0.23, "below_conduction_edge_in_hse06_ev": 2.27, "above_valence_edge_in_r2scan_ev": -0.09}, {"charges": "+1/0", "above_valence_edge_in_hse06_ev": 1.5, "below_conduction_edge_in_hse06_ev": 1.0, "above_valence_edge_in_r2scan_ev": 1.22}, {"charges": "0/−1", "above_valence_edge_in_hse06_ev": 2.64, "below_conduction_edge_in_hse06_ev": -0.14, "above_valence_edge_in_r2scan_ev": 2.03, "notes_on_hse06": ["Here it lies above the conduction edge, so charge −1 is at best metastable."]}], "vertical_levels": [{"from_charge": "+2", "to_charge": "+1", "above_valence_edge_in_hse06_ev": 1.57, "below_conduction_edge_in_hse06_ev": 0.93}, {"from_charge": "0", "to_charge": "+1", "above_valence_edge_in_hse06_ev": -0.07, "below_conduction_edge_in_hse06_ev": 2.57, "notes_on_hse06": ["Here it lies within the valence band."]}, {"from_charge": "−1", "to_charge": "0", "above_valence_edge_in_hse06_ev": 1.07, "below_conduction_edge_in_hse06_ev": 1.43}], "u_by_charge_in_hse06_ev": {"+1": 1.27, "0": 1.14}, "states_in_hse06": [{"charge": "+2", "unpaired_electrons": 2, "carriers": "on or beside the defect", "lowest_of_the_charges_tried_at_fermi_levels": "below 0.23 eV", "formation_energy_in_r2scan_ev": -0.51, "correction_included_in_hse06_ev": 0.58, "bonds_of_the_added_Mn": "O at 1.66, O at 1.67, O at 1.73, O at 1.80, O at 2.27 Å", "atoms_with_most_spin": [{"atom": "Mn105", "spin": 1.92}], "other_minima": [{"uncorrected_energy_over_this_in_hse06_ev": -0.15, "unpaired_electrons": 4, "carriers": "some trapped elsewhere in the film"}, {"uncorrected_energy_over_this_in_hse06_ev": 0.21, "unpaired_electrons": 2}], "unpaired_electrons_tried_in_either_method": [0, 2, 4], "starts": {"HSE06": 3, "r²SCAN": 18}, "largest_force_ev_per_angstrom": 0.01, "relaxed_positions_of_atoms_that_moved_over_0.15_angstrom": {"O35": [1.09, 3.68, 8.71], "O37": [10.48, 5.18, 10.9], "O41": [0.6, 1.66, 6.43], "O48": [2.96, 2.72, 10.46], "O61": [4.14, 7.4, 6.59], "O84": [2.49, 5.24, 10.56], "O87": [9.29, 4.44, 7.07], "Zn100": [2.33, 5.87, 1.66], "Mn105": [1.65, 3.83, 10.27]}}, {"charge": "+1", "unpaired_electrons": 3, "carriers": "on or beside the defect", "lowest_of_the_charges_tried_at_fermi_levels": "above 0.23 eV and below 1.50 eV", "formation_energy_in_r2scan_ev": -0.6, "correction_included_in_hse06_ev": 0.13, "bonds_of_the_added_Mn": "O at 1.77, O at 1.82, O at 1.85, O at 1.92, O at 2.03, O at 2.13 Å", "atoms_with_most_spin": [{"atom": "Mn105", "spin": 2.86}], "other_minima": [{"uncorrected_energy_over_this_in_hse06_ev": 0.06, "unpaired_electrons": 3}], "unpaired_electrons_tried_in_either_method": [1, 3], "starts": {"HSE06": 2, "r²SCAN": 14}, "largest_force_ev_per_angstrom": 0.033, "relaxed_positions_of_atoms_that_moved_over_0.15_angstrom": {"Ga2": [7.68, 7.0, 7.93], "Ga3": [9.63, 3.62, 11.58], "Ga4": [6.85, 7.85, 1.96], "Ga7": [8.78, 9.94, 2.71], "Ga12": [0.46, 0.81, 1.01], "Ga13": [3.82, 7.7, 3.01], "In17": [5.89, 6.9, 5.17], "In18": [7.01, 4.87, 2.85], "In23": [10.22, 5.1, 8.83], "In27": [0.69, 7.91, 3.61], "O30": [0.48, 2.55, 11.07], "O31": [8.38, 6.02, 9.28], "O32": [1.63, 4.04, 1.59], "O35": [1.11, 3.74, 8.71], "O37": [10.6, 5.12, 10.96], "O38": [8.11, 6.54, 2.01], "O42": [2.99, 6.24, 3.91], "O46": [1.69, 0.93, 2.41], "O48": [3.06, 2.69, 10.46], "O49": [9.01, 3.87, 2.5], "O50": [7.87, 11.12, 4.56], "O57": [6.37, 5.94, 7.06], "O61": [4.19, 7.47, 6.51], "O69": [9.41, 0.47, 2.14], "O70": [9.24, 9.08, 1.11], "O71": [4.32, 11.36, 2.1], "O72": [1.51, 8.31, 5.53], "O76": [6.83, 2.57, 2.5], "O77": [5.48, 4.77, 4.54], "O80": [9.73, 10.08, 6.83], "O81": [9.79, 11.48, 9.8], "O83": [9.44, 8.57, 9.49], "O84": [2.73, 5.33, 10.25], "O85": [4.19, 3.04, 2.56], "O87": [9.3, 4.44, 7.08], "Zn93": [3.71, 4.24, 4.02], "Zn96": [2.08, 3.21, 7.14], "Zn99": [5.31, 1.53, 3.12], "Zn100": [2.23, 5.88, 1.26], "Zn101": [5.51, 3.03, 1.02], "Zn102": [2.75, 2.36, 1.57], "Zn104": [2.22, 6.91, 9.29], "Mn105": [1.71, 3.9, 10.46]}}, {"charge": "0", "unpaired_electrons": 4, "carriers": "on or beside the defect", "lowest_of_the_charges_tried_at_fermi_levels": "above 1.50 eV", "formation_energy_in_r2scan_ev": 0.62, "bonds_of_the_added_Mn": "O at 1.83, O at 1.84, O at 1.86, O at 1.96 Å", "atoms_with_most_spin": [{"atom": "Mn105", "spin": 3.67}], "other_minima": [{"uncorrected_energy_over_this_in_hse06_ev": 0.07, "unpaired_electrons": 4}], "unpaired_electrons_tried_in_either_method": [0, 2, 4], "starts": {"HSE06": 2, "r²SCAN": 15}, "largest_force_ev_per_angstrom": 0.042, "relaxed_positions_of_atoms_that_moved_over_0.15_angstrom": {"Ga3": [9.83, 3.75, 11.55], "Ga4": [6.82, 7.88, 1.98], "In18": [7.06, 4.86, 2.81], "O30": [0.7, 2.67, 11.16], "O38": [8.08, 6.59, 2.08], "O46": [1.74, 0.98, 2.45], "O48": [3.35, 2.54, 10.6], "O49": [9.13, 3.91, 2.49], "O50": [7.98, 11.08, 4.52], "O69": [9.48, 0.51, 2.13], "O71": [4.46, 11.26, 2.11], "O76": [6.94, 2.59, 2.51], "O84": [2.7, 5.19, 10.27], "O85": [4.35, 2.82, 2.59], "Zn99": [5.51, 1.4, 3.12], "Zn101": [5.54, 2.97, 1.04], "Zn102": [2.74, 2.49, 1.66], "Mn105": [1.96, 3.55, 9.95]}}, {"charge": "−1", "unpaired_electrons": 5, "carriers": "on or beside the defect", "formation_energy_in_r2scan_ev": 2.65, "correction_included_in_hse06_ev": 0.07, "bonds_of_the_added_Mn": "O at 1.98, O at 2.00, O at 2.07, O at 2.08 Å", "atoms_with_most_spin": [{"atom": "Mn105", "spin": 4.57}], "other_minima": [{"uncorrected_energy_over_this_in_hse06_ev": 0.58, "unpaired_electrons": 3, "carriers": "some away from the defect"}], "unpaired_electrons_tried_in_either_method": [1, 3, 5], "starts": {"HSE06": 2, "r²SCAN": 18}, "largest_force_ev_per_angstrom": 0.061, "relaxed_positions_of_atoms_that_moved_over_0.15_angstrom": {"Ga3": [9.82, 3.77, 11.58], "Ga4": [6.81, 7.89, 1.99], "In18": [7.04, 4.88, 2.82], "O35": [0.71, 3.63, 8.19], "O38": [8.08, 6.6, 2.07], "O43": [5.48, 4.45, 9.12], "O48": [3.25, 2.05, 10.41], "O49": [9.08, 3.97, 2.51], "O56": [8.51, 3.27, 10.41], "O69": [9.45, 0.48, 2.19], "O71": [4.45, 11.2, 2.09], "O76": [6.93, 2.57, 2.52], "O84": [2.75, 5.17, 10.34], "O85": [4.33, 2.8, 2.4], "Zn99": [5.45, 1.39, 3.06], "Zn101": [5.66, 2.97, 0.98], "Zn102": [2.73, 2.47, 1.44], "Zn103": [9.57, 2.68, 6.52], "Mn105": [1.86, 3.48, 9.82]}}]}